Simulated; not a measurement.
{"formula": "Ba2CaSe3", "space_group": "P-3m1", "property": "infrared spectrum", "method": {"name": "r²SCAN+rVV10, from the harmonic vibrations at Γ and the Born charges, with the response to a field in r²SCAN", "program": "dft", "known_error": "In our tests of r²SCAN on 200 measured infrared and Raman lines of 41 crystals, half of the frequencies were within 1.6% and nine in ten within 7%, soft ones worst, but no intensity was compared with a measurement."}, "notes": ["By symmetry, the optical modes are 2A1g + 2Eg, seen in Raman spectra alone; and 3A2u + 3Eu, seen in infrared spectra alone.", "Only a few kinds of bond are examined in naming a mode's motion, so it may also stretch others.", "The lines are at their harmonic, transverse frequencies. Stability away from Γ wasn't calculated. Intensities are areas, averaged over directions and for a mole of the formula as it's written. A relative one has the largest as 100, and is null where symmetry forbids the line. Brackets give the direction of the field that is absorbed. Only the main shares of the kinetic energy are given.", "The remaining notes are on the crystal's structure and ground state.", "The gap in r²SCAN+rVV10 is typically 20 to 30% too narrow, by our tests."], "values": {"infrared_active_lines": 6, "strongest_line_cm-1": 150, "its_intensity_km_per_mol": 596, "total_intensity_km_per_mol": 1377, "highest_polar_longitudinal_frequency_cm-1": 233, "lines": [{"frequency_cm-1": 65, "symmetry": "Eg", "relative_intensity": null, "raman_active": true, "kinetic_energy": "Ba 83%, Se 17%"}, {"frequency_cm-1": 83, "symmetry": "Eu (⊥ c)", "relative_intensity": 3, "raman_active": false, "kinetic_energy": "Se 55%, Ca 23%, Ba 21%"}, {"frequency_cm-1": 102, "symmetry": "A1g", "relative_intensity": null, "raman_active": true, "kinetic_energy": "Ba 63%, Se 37%"}, {"frequency_cm-1": 111, "symmetry": "A2u (∥ c)", "relative_intensity": 26, "raman_active": false, "kinetic_energy": "Se 63%, Ba 35%", "motion": "stretches Ba–Se"}, {"frequency_cm-1": 115, "symmetry": "Eu (⊥ c)", "relative_intensity": 53, "raman_active": false, "kinetic_energy": "Se 71%, Ba 28%", "motion": "stretches Ba–Se"}, {"frequency_cm-1": 117, "symmetry": "Eg", "relative_intensity": null, "raman_active": true, "kinetic_energy": "Se 83%, Ba 17%", "motion": "stretches Ba–Se"}, {"frequency_cm-1": 136, "symmetry": "A2u (∥ c)", "relative_intensity": 39, "raman_active": false, "kinetic_energy": "Se 76%", "motion": "stretches Ba–Se"}, {"frequency_cm-1": 150, "symmetry": "Eu (⊥ c)", "relative_intensity": 100, "raman_active": false, "kinetic_energy": "Ca 69%, Se 30%", "motion": "stretches Ca–Se"}, {"frequency_cm-1": 167, "symmetry": "A1g", "relative_intensity": null, "raman_active": true, "kinetic_energy": "Se 63%, Ba 37%", "motion": "stretches Ba–Se"}, {"frequency_cm-1": 218, "symmetry": "A2u (∥ c)", "relative_intensity": 11, "raman_active": false, "kinetic_energy": "Ca 76%, Se 18%", "motion": "stretches Ca–Se"}]}, "structure": {"cell": {"a": 4.502, "c": 11.091}, "sites": [["Ba", "2d", "1/3", "2/3", 0.322], ["Ca", "1a", 0, 0, 0], ["Se", "1b", 0, 0, 0.5], ["Se", "2d", "1/3", "2/3", 0.856]], "relaxed_in": "r²SCAN+rVV10", "starting_structure": "a calculated one from the Open Quantum Materials Database"}, "ground_state": {"method": "r²SCAN+rVV10", "program": "dft", "energy_above_hull_meV_per_atom": 37, "magnetic_order": "none"}, "notes_on_the_results": {"notes": ["The Born charges, as means over directions and each element's atoms, are 2.56 for Ba, 2.36 for Ca and −2.49 for Se."]}, "run_times": {"this_property": ["r²SCAN+rVV10 finite-difference Γ-point phonons with their ground state (6 atoms, 72 k-points): 17 s on 16 vCPUs (Intel Xeon).", "r²SCAN DFPT permittivity and Born charges with their ground state (6 atoms, 72 k-points, further k-points of its own for the field's response): 51 s on 4 vCPUs (AMD EPYC).", "Together these used 7.9 vCPU-minutes."]}}